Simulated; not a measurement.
{"formula": "Cu3Au2Zn6", "space_group": "Imm2", "property": "Mössbauer parameters", "of": {"nucleus": "197Au"}, "method": {"name": "r²SCAN", "program": "dft", "known_error": "Those of linear gold(I) were 11 to 38% too small, and those of square-planar gold(III) up to 1.9 mm/s off, most of all where the measured one is near zero."}, "notes": ["Spin–orbit coupling is left out, which can move the gradients at and beside Au. In our tests it moved some heavy elements' by next to nothing, and Bi's in Bi₂Se₃ by over half."], "structure": {"cell": {"a": 4.117, "b": 10.533, "c": 7.242}, "sites": [["Cu", "2a", 0, 0, 0], ["Cu", "4d", 0, 0.1181, 0.314], ["Au", "4d", 0, 0.3668, 0.3522], ["Zn", "2a", 0, 0, 0.6394], ["Zn", "2b", 0, 0.5, 0.6943], ["Zn", "4d", 0, 0.2494, 0.6718], ["Zn", "4d", 0, 0.3393, 0.9956]], "relaxed_in": "r²SCAN", "starting_structure": "a calculated one from the Alexandria database"}, "values": {"sites": {"Au": {"isomer_shift_mm_per_s": null, "quadrupole_splitting_mm_per_s": -1.75, "Vzz_1e21_V_per_m2": -16.0, "asymmetry": 0.41, "Vzz_axis": "at 60° to its shortest bond (to Zn)"}}}, "ground_state": {"method": "r²SCAN", "program": "dft", "energy_above_hull_meV_per_atom": 65, "magnetic_order": "none"}, "notes_on_the_results": {"notes": ["The parameters are for atoms at rest. Velocities are for the γ ray of 77.3 keV. The splitting has the sign of eQVzz, for the ground level's tabulated quadrupole moment Q of +547 mb (Stone, IAEA, INDC(NDS)-0833, 2021).", "At Au the isomer shift comes out as +2.18 mm/s.", "By Löwdin's projections in the DFT code, Au's d orbitals hold 9.77 electrons, and dxy + dx²−y² − (dxz + dyz)/2 − dz² is +0.02, with z along the axis of Vzz. These counts move charge from anions to cations, so they compare only between sites with like neighbours, and to about 0.03 electron. A positive imbalance makes Vzz more positive, but uneven p orbitals, which aren't counted, often outweigh it.", "The isomer shift is against a source in Pt, from the density at the nucleus by a straight line that is fitted to the measured shifts of 12 sites. It misses those by nearly a fifth of their range, so the shift isn't given as a value.", "The remaining notes are on the crystal's structure and ground state.", "The crystal's relaxation began in space group C2 with 11 atoms in the primitive cell, and ended within 0.03 Å of the higher symmetry of space group Imm2."]}, "run_times": {"this_property": ["r²SCAN single point with electric field gradients (11 atoms, 1,300 k-points): 36 s on 16 vCPUs (Intel Xeon).", "r²SCAN single point with electric field gradients on a coarser k-mesh as a check (11 atoms, 540 k-points): 1.7 min on 4 vCPUs (Intel Xeon).", "r²SCAN single point (11 atoms, 540 k-points): 41 s on 16 vCPUs (Intel Xeon).", "Together these used 27 vCPU-minutes."]}}